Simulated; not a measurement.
{"formula": "PdB2S4O16", "space_group": "P-1", "property": "electric field gradients and quadrupole couplings", "method": {"name": "r²SCAN+rVV10", "program": "dft", "known_error": "In our tests on 74 crystals, 83 quadrupole couplings of various elements lay typically 10% from the measured ones, and within 25% four times in five, though small ones can be far off."}, "notes": ["The gradients are for atoms at rest. Vzz is the tensor's principal value of largest size. A coupling is the size of eQVzz/h, for the isotope's tabulated quadrupole moment Q (Stone, IAEA, INDC(NDS)-0833, 2021). A site's number counts its element's sites in the structure's order.", "The remaining notes are on the crystal's structure and ground state.", "In our tests on compounds of Rh, Ir, Pd, Pt or Au with oxygen or a halogen, the gap in r²SCAN+rVV10 was typically 30 to 50% narrower than HSE06's, which may itself be too wide."], "caution": "Some of these results are doubtful; see the notes after them.", "values": {"sites": {"Pd": {"Vzz_1e21_V_per_m2": null}, "B": {"Vzz_1e21_V_per_m2": 0.185, "asymmetry": 0.73, "Vzz_axis": "at 78° to its shortest bond (to O)", "isotope": "11B", "quadrupole_coupling_size_MHz": 0.182, "highest_NQR_line_MHz": 0.099}, "S1": {"Vzz_1e21_V_per_m2": -6.63, "asymmetry": 0.85, "isotope": "33S", "quadrupole_coupling_size_MHz": 11.1, "highest_NQR_line_MHz": 6.19}, "S2": {"Vzz_1e21_V_per_m2": -6.33, "asymmetry": 0.37, "isotope": "33S", "quadrupole_coupling_size_MHz": 10.6, "highest_NQR_line_MHz": 5.43}, "O1": {"Vzz_1e21_V_per_m2": 13.7, "asymmetry": 0.5, "isotope": "17O", "quadrupole_coupling_size_MHz": 8.51, "highest_NQR_line_MHz": 2.44}, "O2": {"Vzz_1e21_V_per_m2": 16.5, "asymmetry": 0.38, "isotope": "17O", "quadrupole_coupling_size_MHz": 10.2, "highest_NQR_line_MHz": 2.98}, "O3": {"Vzz_1e21_V_per_m2": 14.0, "asymmetry": 0.62, "isotope": "17O", "quadrupole_coupling_size_MHz": 8.65, "highest_NQR_line_MHz": 2.44}, "O4": {"Vzz_1e21_V_per_m2": 16.1, "asymmetry": 0.41, "isotope": "17O", "quadrupole_coupling_size_MHz": 9.97, "highest_NQR_line_MHz": 2.9}, "O5": {"Vzz_1e21_V_per_m2": 15.9, "asymmetry": 0.35, "isotope": "17O", "quadrupole_coupling_size_MHz": 9.81, "highest_NQR_line_MHz": 2.88}, "O6": {"Vzz_1e21_V_per_m2": 16.2, "asymmetry": 0.44, "isotope": "17O", "quadrupole_coupling_size_MHz": 10.0, "highest_NQR_line_MHz": 2.9}, "O7": {"Vzz_1e21_V_per_m2": 11.6, "asymmetry": 0.09, "isotope": "17O", "quadrupole_coupling_size_MHz": 7.21, "highest_NQR_line_MHz": 2.16}, "O8": {"Vzz_1e21_V_per_m2": 12.1, "asymmetry": 0.08, "isotope": "17O", "quadrupole_coupling_size_MHz": 7.48, "highest_NQR_line_MHz": 2.24}}}, "structure": {"cell": {"a": 5.294, "b": 7.163, "c": 7.909, "alpha": 73.63, "beta": 78.81, "gamma": 92.91}, "sites": [["Pd", "1a", 0, 0, 0], ["B", "2i", 0.1022, 0.2787, 0.4781], ["S", "2i", 0.0754, 0.4266, 0.7605], ["S", "2i", 0.2669, 1.0117, 0.3128], ["O", "2i", 0.0639, 0.0832, 0.2145], ["O", "2i", 0.1158, 0.4369, 0.3119], ["O", "2i", 0.1074, 0.7366, 0.109], ["O", "2i", 0.168, 0.8069, 0.4468], ["O", "2i", 0.2147, 0.3568, 0.6038], ["O", "2i", 0.2818, 0.1398, 0.4364], ["O", "2i", 0.2648, 0.5151, 0.8257], ["O", "2i", 0.5152, 1.0035, 0.2128]], "relaxed_in": "r²SCAN+rVV10", "starting_structure": "a guess, made by putting other elements into another crystal's structure, and relaxing or resizing it with learned potentials"}, "ground_state": {"method": "r²SCAN+rVV10", "program": "dft", "energy_above_hull_meV_per_atom": 6, "magnetic_order": "none"}, "notes_on_the_results": {"notes": ["In 10²¹ V/m², Vzz comes out as −31.8 (asymmetry 0.06) at Pd. That isn't given as a value, since it's what is left of large parts that cancel, on which our codes have disagreed.", "By Löwdin's projections, B's p orbital along the axis of Vzz holds 0.56 electrons, and the two across it 0.58 each on average. These counts move charge from anions to cations, so they compare only between sites with like neighbours, and to about 0.03 electron. In our tests an imbalance of under 0.2 electron followed the gradient poorly.", "Where the asymmetry is near 1, Vzz's sign and axis say little."]}, "run_times": {"this_property": ["r²SCAN+rVV10 single point with electric field gradients (23 atoms, 144 k-points): 15 s on 16 vCPUs (AMD EPYC).", "r²SCAN+rVV10 single point (23 atoms, 144 k-points): 22 s on 16 vCPUs (AMD EPYC).", "Together these used 9.9 vCPU-minutes."]}}